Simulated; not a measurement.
{"formula": "Y6RuSb2", "space_group": "P-62m", "property": "Bader charges", "method": {"name": "r²SCAN+rVV10, with Bader's analysis of the density", "program": "our DFT code", "known_error": "In our tests on over 100 crystals, our DFT code's and VASP's mean charges of an element differed by 0.01 e in the median, and by about 0.3 e at most, in perchlorates, where our DFT code's match a calculation with all the electrons."}, "notes": ["Sites are numbered by element in the order of the structure's list, and are given only where an element's atoms differ by 0.05 e or more.", "A Bader charge is not an oxidation state: in a salt it's usually smaller, and in an alloy it also counts how the atoms share the space.", "Our own script averages the atoms' charges, and gives any maximum of the density on a bond between two like atoms of a non-metal or metalloid to those atoms.", "The values leave out spin–orbit coupling.", "The remaining notes are on the crystal's structure and ground state.", "r²SCAN+rVV10 can give a metal moments that are too large, or that the real one lacks, and can choose the wrong order."], "caution": "Some of these results are doubtful; see the notes after them.", "values": {"mean_charges_e": null}, "structure": {"cell": {"a": 8.208, "c": 4.171}, "sites": [["Y", "3f", 0.4009, 0, 0], ["Y", "3g", 0.7633, 0, 0.5], ["Ru", "1a", 0, 0, 0], ["Sb", "2d", "1/3", "2/3", 0.5]], "relaxed_in": "r²SCAN+rVV10", "starting_structure": "a calculated one from the Open Quantum Materials Database"}, "ground_state": {"method": "r²SCAN+rVV10", "program": "our DFT code", "energy_above_hull_meV_per_atom": 8, "magnetic_order": "ferrimagnetic"}, "notes_on_the_results": {"notes": ["A run for this analysis departs from the ground state's: a moment differs by 0.31 μB. So one of the two isn't converged, or they are in different states. For that reason its figures, which follow, don't count as the crystal's values.", "Bader charges, in e, as each element's mean: Y +1.31, Ru −3.49 and Sb −2.18.", "Where an element's atoms differ, their charges by site are: Y1 +1.37 and Y2 +1.24.", "The atoms' regions have mean volumes, in Å³, of: Y 19.5, Ru 41.9 and Sb 42.3.", "The remaining notes are on the crystal's structure and ground state.", "In its magnetic order, a distortion strains the crystal by up to 0.2% and shifts atoms by up to 0.02 Å, which is averaged out in the structure that is given."]}, "run_times": {"this_property": ["Our DFT code, r²SCAN+rVV10 single point with Bader charges, 2 runs (9 atoms, 360 k-points, spin-polarised): 2.7 to 3.1 min each on 16 vCPUs (AMD EPYC)."]}}